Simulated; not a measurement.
{"formula": "Na2ZnV2O7", "space_group": "P-42_1m", "property": "point defect", "of": {"defect": "O vacancy", "site_is_one_of": [["O", "2c", 0, 0.5, 0.7975], ["O", "4e", 0.3526, 0.8526, 0.7527], ["O", "8f", 0.0954, 0.171, 0.7924]]}, "method": {"name": "r²SCAN supercell at one k-point, searched from several starting structures in PBEsol, corrected for its size, and set against HSE06's band edges", "program": "VASP 6.6.1, with our DFT code for the band edges and the permittivity, and pydefect 0.10.1 for the correction", "known_error": "Seven anion vacancies' levels were 0.6 eV from measured ones on average; formation energies were 0.5 eV off for Schottky and Frenkel pairs, nearly all in halides, and a like calculation of neutral oxygen vacancies was 0.8 eV off."}, "notes": ["Charges from +2 to −2 were calculated, in a supercell of 48 atoms whose images lie 9.7 Å apart. There, at one mean-value k-point, away from Γ, VASP relaxed eleven defect structures with PBEsol, and then, with r²SCAN, the best at each charge that the defect held. A relaxation stops, often at its first step in the second functional, once it is predicted to gain under 4 meV more in the first or 8 meV in the second, and that gain is counted. One that runs out of steps may have up to 50 meV left. The size correction (after Kumagai and Oba) uses a static permittivity taken as 8.0 to 18.5 by axis. In our DFT code's perturbation theory with r²SCAN a polar vibration is too near zero in frequency to fix the permittivity, and that vibration is taken as real and very soft.", "The remaining notes are on the crystal's structure and ground state.", "In a chromate or an alkali metal's vanadate, the gap in r²SCAN can be too wide, as four were by 15 to 23% in our tests."], "caution": "Some of these results are doubtful; see the notes after them.", "values": {"stable_charges": null, "transition_levels": null, "formation_energy_with_fermi_level_at_valence_band_top_eV": null, "formation_energy_with_fermi_level_in_mid_gap_eV": null}, "structure": {"cell": {"a": 8.248, "c": 5.062}, "sites": [["Na", "4e", 0.1639, 0.6639, 0.4915], ["Zn", "2a", 0, 0, 0], ["V", "4e", 0.3548, 0.8548, 0.0776], ["O", "2c", 0, 0.5, 0.7975], ["O", "4e", 0.3526, 0.8526, 0.7527], ["O", "8f", 0.0954, 0.171, 0.7924]], "relaxed_in": "r²SCAN", "starting_structure": "a calculated one from the Materials Project"}, "ground_state": {"method": "r²SCAN", "program": "our DFT code", "energy_above_hull_meV_per_atom": 12, "magnetic_order": "none"}, "notes_on_the_results": {"notes": ["The perfect crystal gains by a distortion that a defect or a carrier set off in another calculation, so it is probably unstable at 0 K, and these numbers are for the undistorted form.", "The band edges are HSE06's, by our DFT code, 4.9 eV apart. Aligned by the mean electrostatic potential, HSE06's valence-band top lies 0.79 eV below r²SCAN's, and its conduction-band bottom 0.57 eV above r²SCAN's, whose gap is 3.54 eV with the supercell's settings. Unless it is said below, a deep level stays put while those edges move, so its depth changes by that edge's shift.", "The defect's levels aren't settled, since at a charge of +2 and +1 the whole cell rearranged. Started from the same rearrangement, the perfect supercell gains nothing that matters in PBEsol, so the rearrangement is the defect's own, and reaches too far for this cell.", "The study goes on without counting those runs of the defect, so none of the numbers below is settled. That leaves no calculated state at a charge of +2, though one there may be stable. It may lie far lower, so any formation energy below may be far too high, and any charge beyond those that were calculated is a guess. As the Fermi level rises through the gap, the defect's charge goes from +1 to 0, then −1, then −2. (+1/0) lies 1.47 eV above the valence-band top and 3.43 eV below the conduction-band bottom. (0/−1) lies 4.13 eV above the valence-band top and 0.77 eV below the conduction-band bottom. (−1/−2) lies 4.71 eV above the valence-band top and 0.19 eV below the conduction-band bottom.", "At a charge of +1, with one unpaired electron and 78% of the atoms' spin on two V, its 2 nearest V (at first 1.81 Å away) move about 0.1 Å inwards. At a charge of 0, its 2 nearest V (at first 1.81 Å away) move about 0.2 Å inwards. At a charge of −1, with one unpaired electron and 79% of the atoms' spin on two V, its 2 nearest V (at first 1.81 Å away) move about 0.25 Å inwards. At a charge of −2, its 2 nearest V (at first 1.81 Å away) move about 0.25 Å inwards.", "Formation energy, not settled: 2.71 eV with the Fermi level in mid-gap (1.23 eV at the valence-band top and 1.74 eV at the conduction-band bottom), under the conditions of growth that favour the defect most, with a chemical potential, counted from the element at 0 K, of −2.31 eV for O, in equilibrium with solid NaVO₃ from the Materials Project, solid Na₃V₅O₁₂ from Alexandria and solid Na₄V₂O₇ from the Materials Project. Under the conditions that favour it least, it costs 1.21 eV more. These energies put the crystal 12 meV per atom above its competing phases of other formulas, which is within the functional's error, so it is taken as level with them, which narrows the chemical potentials' range or fixes them.", "At a charge of +1 the defect can capture an electron from the conduction-band bottom, which frees 3.43 eV. Its luminescence isn't settled, since its levels aren't, so these numbers are only for information. The atoms then move, by 2.8 amu^½ Å in mass-weighted distance, and give 0.93 eV to phonons, so the emission peaks at 2.50 eV. Of that relaxation, 0.58 eV is the correction for the cell's size, mostly for the ions' polarisation beyond it. The motion and its forces are only those within the cell. By the forces that set off that motion, the phonons' mean energy is 55 meV, and so the Huang–Rhys factor is 17. That makes the band 0.53 eV wide at half its height in the cold, and 0.60 eV at 300 K. The two states' parabolas cross 1.7 eV up, which is the classical barrier to capture without light. Any error in HSE06's gap passes into these energies.", "At a charge of +2 and +1 at least one starting structure didn't settle, or rearranged the whole cell, and is left out. It didn't settle on every site, so a lower one may have been missed. That near the conduction-band bottom, and at so high a charge, (−1/−2) may not lie in the gap at all, given the error of the correction for the cell's size.", "These further numbers aren't settled. States at a charge of +2 and +1 aren't counted, since the whole cell rearranged. If they are counted, then by r²SCAN's own states, at +2, +1, 0, −1 and −2, (+2/+1) lies 1.80 eV below the conduction-band bottom, and (+1/−1) lies 0.27 eV below the conduction-band bottom. The formation energy in mid-gap is then −0.62 eV, under the conditions of growth that favour the defect most."]}, "run_times": {"this_property": ["Our DFT code, r²SCAN single point (24 atoms, 24 k-points): 11 s on 4 vCPUs (AMD EPYC).", "Our DFT code, HSE06 single point with band energies (24 atoms, 16 k-points, bands at 1 k-point): 60 s on 16 vCPUs (AMD EPYC).", "Our DFT code, r²SCAN single point with band energies (24 atoms, 54 k-points, bands at 4 k-points): 16 s on 4 vCPUs (AMD EPYC).", "Our DFT code, r²SCAN DFPT Γ-point phonons, permittivity and Born charges with their ground state (24 atoms, 24 k-points, further k-points of its own for the field's response): 53 s on 16 vCPUs (AMD EPYC).", "pydefect, finite-size charge corrections, 15 runs: 2 to 3 s each on 4 vCPUs (AMD EPYC), summing to 35 s.", "Its runs, timed or not, include those on the perfect crystal, and any on an element, but not those behind its hull of competing phases."]}}